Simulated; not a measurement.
{"formula": "Sr4MgIn", "space_group": "P4/mmm", "property": "magnetic moments under pressure", "method": {"name": "r²SCAN, from cells of slightly less and more volume with the shape and atoms relaxed, at 0 K", "program": "dft", "known_error": "In our tests of r²SCAN on three strongly magnetic metals, the net moment's fall with pressure was within 12% of the measured one in two of them, but three times too small in YFe₂, and in 29 crystals whose d ln m/d ln V was 1 or more, another meta-GGA found no magnetic order in half, and typically differed by a factor of two in the rest."}, "caution": "The crystal's structure or ground state is in some doubt; see the notes after the results.", "values": {"log_moment_slope_with_log_volume": 0.86, "hydrostatic_bulk_modulus_GPa": 18.2}, "structure": {"cell": {"a": 4.12, "c": 14.889}, "sites": [["Sr", "2g", 0, 0, 0.3683], ["Sr", "2h", 0.5, 0.5, 0.1431], ["Mg", "1a", 0, 0, 0], ["In", "1d", 0.5, 0.5, 0.5]], "relaxed_in": "r²SCAN", "starting_structure": "a calculated one from the Alexandria database"}, "ground_state": {"method": "r²SCAN", "program": "dft", "energy_above_hull_meV_per_atom": 49, "magnetic_order": "ferromagnetic", "kind_of_order_is_decided_in_this_method": false}, "notes_on_the_results": {"notes": ["With 2% less and more volume (steps of 0.02 in ln V), and the shape and atoms relaxed, in the same magnetic order, the pressure changes by +0.38 and −0.35 GPa, which is a bulk modulus of 18.2 GPa. Each 1% of volume changes a by 0.29% and c by 0.41%.", "The integral of the spin density's size, which is 0.19 μB per atom, changes by −1.77% when squeezed and by +1.66% when stretched, so d ln m/d ln V is 0.86. The net moment changes by −0.002 and 0.000 μB per formula unit.", "The remaining notes are on the crystal's structure and ground state.", "The magnetic order is undecided, since no order with opposed spins was tried. DFT often gives a metal weak moments that the real one lacks, so this one's may not be real."]}, "run_times": {"this_property": ["r²SCAN relaxation in a fixed cell, 5 runs (6 atoms, 392 k-points, spin-polarised): from 18 s (1 step) to 71 s (3 steps) on 16 vCPUs, summing to 2.6 min."]}}